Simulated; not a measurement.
{"property": "core-level binding energies and their shifts (XPS)", "surface": "Ir(111), with a quarter layer of O in fcc hollows (2×2)", "species": "SiH3(NEt2) ((diethylamino)silane), after a reaction on the surface. It is split into C4H11NSi (bonded to the surface's Ir and O), OH (with O from the slab, with no bond to the surface) and H (bonded to the surface's Ir). Within the adsorbate 2 Si–H bonds opened. Within the slab 3 Ir–O bonds opened.", "structure_from": "r²SCAN+rVV10 in our DFT code relaxed it, after a search with a learned potential. That search was for the whole adsorbate and met this product on the way, so other products may lie lower, and the barrier to it wasn't calculated. In that functional it lies at -4.69 eV from the clean slab and the free adsorbate.", "series": ["Core levels of the products of the adsorption of the monoaminosilanes on Ir(111), with a quarter layer of O in fcc hollows (2×2), changing the amino group"], "slab": "The slab was cut from the bulk crystal, with 4 atomic layers. The lowest 2 are held at the bulk's places. Here its cell has 64 Ir, 4 O, Si, 13 H, 4 C and N in all, on 1.02 nm², which makes 0.98 of the added species per nm².", "definition": "A binding energy is the energy that takes one electron out of that atom's core shell, with the other electrons relaxed and the nuclei held, as in the main line of an X-ray photoelectron spectrum (XPS). It counts from the Fermi level. For a shift from a gas, the clean face's work function is added. A shift is this line less the other, so that a positive one is a higher binding energy. Its initial-state part is the change in the depth of the shell's Kohn–Sham level without a hole, and its final-state part is the rest, which is negative where the hole is better screened. Satellites, multiplets and vibrations are left out.", "method": "Plane-wave PAW DFT in VASP 6.6.1, in r²SCAN, RPBE and PBEsol, all on that one structure, with a cutoff of 450 eV, real-space projectors, Gaussian smearing of 0.15 eV, a shifted 3×3 mesh, and the Coulomb kernel cut off across the vacuum. The PAW files are Ir, O, Si_GW, H, C and N_GW. Each energy is the difference of two self-consistent total energies, with and without the hole (ΔSCF). The hole is spherical and has no spin, and the rest of the core is frozen. The runs have no spin. The electron goes to the Fermi level. Our own classical correction, for a charge and its mirror image with the calculated dipole, takes out the repulsion of the hole's periodic images. Charges are Bader's, from critic2, and count the hole's own. They're only a rough guide to a shift, since a hole makes its atom's basin swell, and the border between two atoms of one element moves easily. So a species' gain of Bader electrons overstates what the hole draws from the slab, most of all where its atom is bonded to the surface. A bond here is a distance within about 0.4 Å of the sum of two covalent radii. For H that is 0.3 Å, so a line's fragment may be named without an H that bridges to the surface.", "scale": "The calculation gives only differences, so each functional is made to match one measured line of each element, which no shift depends on: Si 2p3/2 at 107.1 eV in SiH4 gas (our estimate from the 107.3 eV that Ozaki et al., 2016 give for Si 2p, which we take for the doublet's centre); N 1s at 405.52 eV in NH3 gas (as given by Jana and Herbert, 2023); C 1s at 290.84 eV in CH4 gas (as given by Wang and Chong, 2025); O 1s at 539.9 eV in H2O gas (as given by Ozaki et al., 2016); Ir 4f7/2 at 60.8 eV from the Fermi level in iridium (as given by the X-Ray Data Booklet).", "known_errors": "Our lab check was on faces of metals, clean and with atoms or small molecules. r²SCAN missed 19 measured shifts of the substrate's own top atoms by 0.07 eV on average, or 20% of their mean size (RPBE by 0.06 eV and PBEsol by 0.06 eV), and by 0.1 at most, and had the right sign in 15 of the 15 of 0.2 eV or more. It missed 34 binding energies by 0.20 eV on average, or 0.05% (RPBE by 0.26 eV and PBEsol by 0.27 eV), and by 0.7 at most. In a change of those from one species or surface to another it missed by 0.29 eV, or 23% of the changes' mean size. That met our own marks. It had no case like this one, with such a species on this sort of substrate, so these values' errors may be larger. On the molecules by which we chose the PAW files, r²SCAN's shifts differed on average from those of all-electron PySCF, whose whole core relaxes, by 0.18 eV for Si (7%; 6 molecules; 0.11 eV in the final-state part alone), 0.04 eV for N (1%; 8 molecules; 0.02 eV in the final-state part alone), 0.05 eV for C (1%; 10 molecules; 0.03 eV in the final-state part alone) and 0.03 eV for O (2%; 8 molecules; 0.05 eV in the final-state part alone). No all-electron calculation has tested the frozen core of Ir. In tests on Al, Cu or Ru, a line moved by 0.02 eV on average and 0.07 at most with the holes twice as far apart, at the same coverage (6 holes, in PBEsol); by 0.01 eV on average and 0.02 at most with a finer k-mesh (6 holes, in PBEsol); by 0.04 eV on average and 0.14 at most with a cutoff of 600 eV and exact projectors (6 holes, in r²SCAN). At the top of a tall species the holes' distance moved one by 0.11 eV. No thicker slab of a metal was tested. No shift of a surface species from a free molecule was checked against measurements, and such a one also has the error of the face's vacuum level. The lines are for this coverage, and include the field of the species in the other cells. In three PBEsol tests outside metals, a quarter of the coverage moved a line by 0.14 to 0.37 eV, or 14 to 27% of the species' change to the vacuum level. A line also depends on its structure: bonds 0.02 Å shorter moved one molecule's Hf 4f by 0.22 eV.", "substrate": {"about": "Its own lines are of a hole in a supercell of 64 atoms of the bulk crystal, at the slab's calculated lattice. The scales' crystals have lattices of their own, so even a pure metal's line can differ a little from the one that sets its scale.", "binding_energy_eV": {"Ir 4f7/2": {"r²SCAN": 60.81, "RPBE": 60.81, "PBEsol": 60.81}}, "clean_face's_work_function_eV": {"r²SCAN": 5.71, "RPBE": 5.47, "PBEsol": 5.73}, "work_function_with_the_species_in_r²SCAN_eV": 4.8}, "lines": [{"line": "Si 2p3/2", "atom": "Si1", "which_is": "Si in C4H11NSi, bonded to H and N, and to O and Ir of the surface", "atoms_like_it_with_itself": 1, "bond_lengths_ang": {"H": [1.48], "N": [1.86], "surface O": [1.65], "surface Ir": [2.32]}, "height_over_the_clean_face's_outermost_heavy_atom_ang": 1.1, "binding_energy_eV": {"r²SCAN": 100.15, "RPBE": 100.2, "PBEsol": 100.19}, "shifts": [{"from": "free SiH3(NEt2)'s Si bonded to 3 H and N", "eV": {"r²SCAN": -0.68, "RPBE": -0.82, "PBEsol": -0.6}, "initial-state_part_in_r²SCAN_eV": 1.97, "final-state_part_in_r²SCAN_eV": -2.65}], "in_r²SCAN": {"bader_charge_without_and_with_the_hole_e": [2.65, 1.85], "species'_gain_of_bader_electrons_with_the_hole": 1.35, "correction_for_the_hole's_images_already_included_eV": -0.02}}, {"line": "N 1s", "atom": "N2", "which_is": "N in C4H11NSi, bonded to 2 C and Si, and to Ir of the surface", "atoms_like_it_with_itself": 1, "bond_lengths_ang": {"C": [1.5, 1.5], "Si": [1.86], "surface Ir": [2.24]}, "height_over_the_clean_face's_outermost_heavy_atom_ang": 1.1, "binding_energy_eV": {"r²SCAN": 398.38, "RPBE": 398.46, "PBEsol": 398.6}, "shifts": [{"from": "free SiH3(NEt2)'s N bonded to 2 C and Si", "eV": {"r²SCAN": 0.13, "RPBE": 0.01, "PBEsol": 0.21}, "initial-state_part_in_r²SCAN_eV": 2.99, "final-state_part_in_r²SCAN_eV": -2.86}], "in_r²SCAN": {"bader_charge_without_and_with_the_hole_e": [-1.32, -1.25], "species'_gain_of_bader_electrons_with_the_hole": 0.67, "correction_for_the_hole's_images_already_included_eV": -0.03}}, {"line": "C 1s", "atom": "C3", "which_is": "C in C4H11NSi, bonded to 2 H, N and C", "atoms_like_it_with_itself": 2, "bond_lengths_ang": {"H": [1.09, 1.09], "N": [1.5], "C": [1.52]}, "height_over_the_clean_face's_outermost_heavy_atom_ang": 1.8, "binding_energy_eV": {"r²SCAN": 284.93, "RPBE": 284.97, "PBEsol": 284.96}, "shifts": [{"from": "free SiH3(NEt2)'s C bonded to 2 H, N and C", "eV": {"r²SCAN": -0.75, "RPBE": -0.88, "PBEsol": -0.73}, "initial-state_part_in_r²SCAN_eV": 1.3, "final-state_part_in_r²SCAN_eV": -2.05}], "in_r²SCAN": {"bader_charge_without_and_with_the_hole_e": [0.28, -0.78], "species'_gain_of_bader_electrons_with_the_hole": 0.48, "range_of_the_like_atoms'_initial-state_shifts_from_this_one_eV": [0.0, 0.17], "correction_for_the_hole's_images_already_included_eV": -0.09}}, {"line": "C 1s", "atom": "C4", "which_is": "C in C4H11NSi, bonded to 3 H and C", "atoms_like_it_with_itself": 2, "bond_lengths_ang": {"H": [1.09, 1.09, 1.09], "C": [1.52]}, "height_over_the_clean_face's_outermost_heavy_atom_ang": 3.3, "doubt": "With a hole in every cell the work function is under 2 eV, so the species probably draws too many electrons. In one such test, putting the holes twice as far apart cut those by 30%, and the line by 0.11 eV.", "binding_energy_eV": {"r²SCAN": 284.6, "RPBE": 284.7, "PBEsol": 284.63}, "shifts": [{"from": "free SiH3(NEt2)'s C bonded to 3 H and C", "eV": {"r²SCAN": -0.17, "RPBE": -0.27, "PBEsol": -0.15}, "initial-state_part_in_r²SCAN_eV": 1.29, "final-state_part_in_r²SCAN_eV": -1.46}], "in_r²SCAN": {"bader_charge_without_and_with_the_hole_e": [-0.02, -1.11], "species'_gain_of_bader_electrons_with_the_hole": 0.47, "range_of_the_like_atoms'_initial-state_shifts_from_this_one_eV": [0.0, 0.31], "correction_for_the_hole's_images_already_included_eV": -0.31}}, {"line": "O 1s", "atom": "O5", "which_is": "surface O bonded to H, and to Si of the species", "atoms_like_it_with_itself": 1, "bond_lengths_ang": {"H": [0.96], "species Si": [1.65]}, "height_over_the_clean_face's_outermost_heavy_atom_ang": 2.0, "binding_energy_eV": {"r²SCAN": 531.31, "RPBE": 531.3, "PBEsol": 531.32}, "in_r²SCAN": {"bader_charge_without_and_with_the_hole_e": [-1.47, -0.91], "correction_for_the_hole's_images_already_included_eV": -0.05}}, {"line": "Ir 4f7/2", "atom": "Ir6", "which_is": "surface Ir bonded to 9 Ir, and to N of the species", "atoms_like_it_with_itself": 1, "bond_lengths_ang": {"Ir": "2.68 to 2.77", "species N": [2.24]}, "height_over_the_clean_face's_outermost_heavy_atom_ang": -1.1, "binding_energy_eV": {"r²SCAN": 60.71, "RPBE": 60.69, "PBEsol": 60.7}, "shifts": [{"from": "the substrate's own line", "eV": {"r²SCAN": -0.1, "RPBE": -0.11, "PBEsol": -0.11}, "initial-state_part_in_r²SCAN_eV": -0.15, "final-state_part_in_r²SCAN_eV": 0.05}], "in_r²SCAN": {"bader_charge_without_and_with_the_hole_e": [0.14, -0.02], "correction_for_the_hole's_images_already_included_eV": 0.0}}, {"line": "Ir 4f7/2", "atom": "Ir7", "which_is": "surface Ir bonded to H and 9 Ir", "atoms_like_it_with_itself": 1, "bond_lengths_ang": {"H": [1.58], "Ir": "2.69 to 2.75"}, "height_over_the_clean_face's_outermost_heavy_atom_ang": -1.2, "binding_energy_eV": {"r²SCAN": 60.45, "RPBE": 60.46, "PBEsol": 60.44}, "shifts": [{"from": "the substrate's own line", "eV": {"r²SCAN": -0.36, "RPBE": -0.35, "PBEsol": -0.37}, "initial-state_part_in_r²SCAN_eV": -0.52, "final-state_part_in_r²SCAN_eV": 0.16}], "in_r²SCAN": {"bader_charge_without_and_with_the_hole_e": [-0.03, -0.21], "correction_for_the_hole's_images_already_included_eV": 0.0}}, {"line": "Ir 4f7/2", "atom": "Ir8", "which_is": "surface Ir bonded to 9 Ir, and to Si of the species", "atoms_like_it_with_itself": 1, "bond_lengths_ang": {"Ir": "2.66 to 2.75", "species Si": [2.32]}, "height_over_the_clean_face's_outermost_heavy_atom_ang": -1.2, "binding_energy_eV": {"r²SCAN": 60.59, "RPBE": 60.58, "PBEsol": 60.56}, "shifts": [{"from": "the substrate's own line", "eV": {"r²SCAN": -0.22, "RPBE": -0.23, "PBEsol": -0.25}, "initial-state_part_in_r²SCAN_eV": -0.4, "final-state_part_in_r²SCAN_eV": 0.18}], "in_r²SCAN": {"bader_charge_without_and_with_the_hole_e": [-0.61, -0.72], "correction_for_the_hole's_images_already_included_eV": 0.0}}], "agreement_of_the_functionals": {"shifts_whose_sign_they_agree_on": 6, "shifts_whose_sign_they_disagree_on": 0, "other_shifts_within_0.1_eV_of_zero_in_one_or_more": 1, "their_mean_span": "0.11 eV, or 31% of the shifts' mean size"}, "clean_face's_top_atoms'_binding_energies_in_r²SCAN_eV": ["O bonded to 3 Ir, 0.0 Å deep: 530.22", "Ir bonded to O and 9 Ir, 1.2 Å deep: 60.71", "Ir bonded to 9 Ir, 1.3 Å deep: 60.08", "Ir bonded to 12 Ir, 3.4 Å deep: 60.88"], "structure": {"about": "In Å, with z along the outward normal. The atoms with lines are numbered, and the rest of the species and the slab's nearest atoms follow.", "cell_ang": [[10.844, 0.0, 0.0], [-5.422, 9.391, 0.0], [0.0, 0.0, 22.0]], "atoms": ["Si1 0.00 0.00 0.00", "N2 -0.63 1.75 0.05", "C3 -1.93 1.92 0.78", "C4 -1.83 1.76 2.29", "O5 1.33 -0.07 0.97", "Ir6 -0.91 1.94 -2.16", "Ir7 -2.30 -0.42 -2.27", "Ir8 0.43 -0.44 -2.24", "H -1.00 -0.76 0.78", "C 0.15 4.09 0.72", "C 0.43 2.62 0.66", "H 0.99 4.61 1.19", "H -0.77 4.35 1.25", "H 0.03 4.56 -0.29", "H 1.35 2.44 0.10", "H 0.62 2.24 1.67", "H -2.62 1.18 0.38", "H -2.34 2.90 0.52", "H -1.30 2.59 2.77", "H -2.84 1.73 2.70", "H -1.33 0.83 2.57", "H 2.18 -0.03 0.52", "H -2.54 -0.55 -0.71", "Ir 0.43 4.26 -2.32", "Ir 1.82 1.94 -2.33", "Ir 1.74 -2.75 -2.24", "Ir 3.10 -0.41 -2.31", "Ir -0.93 0.36 -4.44", "Ir -2.30 4.24 -2.25", "Ir -0.89 -2.78 -2.25", "Ir -3.62 0.36 -4.49", "Ir -2.27 -1.98 -4.48", "Ir -3.71 -2.75 -2.24", "Ir -5.02 -0.48 -2.25", "Ir -3.63 1.96 -2.26", "Ir 0.43 -2.01 -4.47", "O -7.69 -3.55 -0.99", "Ir -2.27 2.69 -4.42", "Ir 1.78 0.35 -4.49", "Ir 0.42 2.70 -4.46", "O -5.01 1.13 -0.99", "Ir -6.32 -2.74 -2.25", "O -2.31 -3.55 -1.00", "Ir 3.15 4.23 -2.25"]}, "run_times": ["the ground state of a slab in VASP, in PBEsol and then RPBE and then r²SCAN (87 atoms): 3,771 s on 16 vCPUs (AMD EPYC).", "a core hole of a slab in VASP, in PBEsol and then RPBE and then r²SCAN, 8 runs (87 atoms): 1,769 to 3,044 s each on 16 vCPUs (AMD EPYC)."]}